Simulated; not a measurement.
{"title": "On α-AlF₃(01-12) at its sixfold site, one Al atom takes 3 CH₃COO in exchange for the surface's halide", "sort": "ligand exchange", "process": "A model of a step in thermal atomic layer etching. Materials and reagents are varied systematically, so this pair needn't be a known or workable etch.", "surface": "α-AlF₃(01-12) at its sixfold site. The reacting atom is one of the top Al atoms, chosen for its bonds to F. It starts with 6 F as neighbours, of which 1 F is terminal.", "notation": "Each energy is that of its equation's right side less the left, so it's negative where energy is released. What isn't in square brackets is a gas.", "series": [{"series": "On fluorides and fluorinated surfaces, a metal atom takes 3 CH₃COO in exchange for the surface's halide", "what_changes": "the surface", "here": "α-AlF₃(01-12) at its sixfold site"}, {"series": "On surfaces of AlF₃, a metal atom takes 3 CH₃COO in exchange for the surface's halide", "what_changes": "the face or the site", "here": "α-AlF₃(01-12) at its sixfold site"}, {"series": "On α-AlF₃(01-12) at its sixfold site, one Al atom takes 3 of an anionic ligand in exchange for the surface's halide", "what_changes": "the ligand", "here": "CH₃COO"}, {"series": "On α-AlF₃(01-12) at its sixfold site, one Al atom takes one CH₃COO after another", "what_changes": "their number", "here": 3}, {"series": "On fluorides and fluorinated surfaces, a metal atom takes as many CH₃COO as its valence", "what_changes": "the surface", "here": "α-AlF₃(01-12) at its sixfold site"}], "method": {"slab": "The slab was cut from the crystal, at r²SCAN+rVV10's lattice, as a stoichiometric and nonpolar one whose ending the learned potential PET-MAD chose. Both its sides were relaxed in r²SCAN+rVV10 before its lowest atoms were held. For this record DFT relaxed all but the 56 held atoms of the slab's 192 (Al₄₈F₁₄₄), in a periodic cell of 13.87 by 13.87 Å at 88° (1.92 nm²) that is 30 Å high.", "dft": "Plane-wave PAW DFT in our DFT code, with a cutoff of 570 eV (around which the plane waves fade out), the Γ point alone, Gaussian smearing of 0.02 eV and a dipole correction. Each gas is one molecule in a box, at the same cutoff. Structures were converged on r²SCAN+rVV10's own forces, to 0.03 eV/Å unless a doubt says otherwise, by our optimiser, in which a learned potential only chooses the next point. Each energy is then a single point with a search for lower electronic states, magnetic ones included. The values in HSE06-D3(BJ), rev-vdW-DF2, RPBE and ωB97M-V are such single points on r²SCAN+rVV10's structures, and not those methods' own minima or saddles. RPBE has no dispersion term, so can put a state that dispersion binds, as it does a large adsorbed molecule, far too high.", "search": "Each changed surface was searched with the potential PET-MAD-S 1.6, learned from r²SCAN without spin, with D3(BJ) added, in 432 to 528 relaxations from random starts, short hot dynamics, ligands placed anew and hops of anions. Only forms in which every ligand is whole and bonded to the reacting atom, and no other metal atom has moved by over 1.6 Å, were counted. Those counts include a deeper search, from new starts and with more moves of anions, for the surface with 2 CH₃COO on its Al atom and 2 F fewer, the surface with 3 CH₃COO on its Al atom and 3 F fewer and the surface without its Al atom and 3 F. For the surface without its Al atom and 3 F, with its other metal atoms free to change sites, DFT also relaxed a form that was found from another start. The vacancy was also searched without the limit on moves. More starts were then made from these states' forms and their relatives' (with other ligands, or more or fewer, on this slab or a like one), and most were first relaxed and ranked with a second learned potential. Such a start led DFT to the given form of [the surface without its Al atom and 3 F, with its other metal atoms free to change sites]. This record's counts and times leave out that ranking, and the starts that weren't kept. Molecules' shapes and spins were searched with the learned potential OrbMol-v2. DFT relaxed the lowest one or few of each, and its own lowest is given. A lower form may exist.", "crystal": "The bulk crystal is AlF₃ in the space group R-3c, relaxed in r²SCAN+rVV10, with a 5×5×5 mesh of k-points."}, "known_errors": ["This sort missed our check against the temperatures at which chlorosilanes and TiCl₄ begin to etch fluoride powders, which tests only an order. Over 17 cases, the energy of an atom's whole removal from one flat face in r²SCAN+rVV10 put 28 of 38 like pairs (74%) in the measured order, where the mark was 75% and chance gives 50%. Those cases rest on seven slabs, and no other ligand or sort of surface was tested.", "A search with twice the effort and another seed led DFT to a form of one of the changed surfaces over 0.1 eV lower in 11 of 46 repeated cases (by up to 1.33 eV). Those repeats were made without any deeper search. On halides, slabs with 1.5 to 2.1 times the atoms changed 12 cases' energies by 0.076 eV on average (2.1% of their mean size), and by at most 0.22. VASP, on the same structures and where it found the same total moments, changed 26 cases' energies by 0.035 eV on average (1.3% of their mean size), and by at most 0.18. A finer k-mesh changed 24 cases' energies by 0.007 eV on average (0.2% of their mean size), and by at most 0.08.", "With two or more ligands on the atom, one search alone can miss a far lower form. ", "Molecules and crystals passed our check of the changes between like cases, against measured or tabulated enthalpies, which include the vibrations that these energies lack. r²SCAN+rVV10's mean errors, with their shares of the enthalpies' mean size, were 0.17 eV (5%) for 19 sublimations of halides, 0.10 eV (9%) for 13 gaseous dimers and adducts, 0.31 eV (33%) for 9 gas reactions that each exchange two to four F for Cl (half of it from InF₃ alone) and 0.33 eV (35%) for 4 reactions that form gaseous acetylacetonates. In the first two groups its values mostly lie above the enthalpies. On r²SCAN+rVV10's structures the four shares were 4, 8, 50 and 52% in HSE06-D3(BJ); 11, 10, 39 and 46% in rev-vdW-DF2; 43, 42, 41 and 53% in RPBE; 4, 5, 35 and 24% in ωB97M-V.", "Energies are electronic ones, extrapolated to no smearing, with no zero-point, thermal or entropy terms and no spin–orbit coupling. They hold for this slab and coverage, and the slab's size wasn't varied for this case.", "These are differences between minima. No barrier was calculated, nor any decomposition of the ligands, and each gas is the one written molecule, though some would condense or form larger ones."], "values": [{"quantity": "energy to take up the last ligand from its acid", "definition": "[the surface with 2 CH₃COO on its Al atom and 2 F fewer] + CH₃COOH → [the surface with 3 CH₃COO on its Al atom and 3 F fewer] + HF", "eV": {"r²SCAN+rVV10": 0.15, "HSE06-D3(BJ)": 0.21, "rev-vdW-DF2": 0.25, "RPBE": 1.07, "ωB97M-V": 0.1}, "agreement": "The 4 methods with dispersion agree on the sign, and span 0.15 eV, or 100% of r²SCAN+rVV10's value. RPBE, without dispersion, has the same sign as r²SCAN+rVV10."}, {"quantity": "energy for the atom to leave with its ligands", "definition": "[the surface with 3 CH₃COO on its Al atom and 3 F fewer] → [the surface without its Al atom and 3 F] + Al(CH₃COO)₃", "eV": {"r²SCAN+rVV10": 6.86, "HSE06-D3(BJ)": 6.23, "rev-vdW-DF2": 5.75, "RPBE": 2.54, "ωB97M-V": 6.74}, "agreement": "The 4 methods with dispersion agree on the sign, and span 1.11 eV, or 16% of r²SCAN+rVV10's value. RPBE, without dispersion, has the same sign as r²SCAN+rVV10."}, {"quantity": "energy for the atom to leave as its plain halide", "definition": "[the starting surface] → [the surface without its Al atom and 3 F] + AlF₃", "eV": {"r²SCAN+rVV10": 5.76, "HSE06-D3(BJ)": 5.3, "rev-vdW-DF2": 4.82, "RPBE": 3.32, "ωB97M-V": 5.52}, "agreement": "The 4 methods with dispersion agree on the sign, and span 0.94 eV, or 16% of r²SCAN+rVV10's value. RPBE, without dispersion, has the same sign as r²SCAN+rVV10."}, {"quantity": "energy of the whole removal from this site", "definition": "[the starting surface] + 3 CH₃COOH → [the surface without its Al atom and 3 F] + Al(CH₃COO)₃ + 3 HF", "eV": {"r²SCAN+rVV10": 5.32, "HSE06-D3(BJ)": 4.89, "rev-vdW-DF2": 4.59, "RPBE": 3.49, "ωB97M-V": 5.1}, "agreement": "The 4 methods with dispersion agree on the sign, and span 0.73 eV, or 14% of r²SCAN+rVV10's value. RPBE, without dispersion, has the same sign as r²SCAN+rVV10."}, {"quantity": "energy of the vacancy's healing", "definition": "[the surface without its Al atom and 3 F] → [the surface without its Al atom and 3 F, with its other metal atoms free to change sites]", "eV": {"r²SCAN+rVV10": -0.78, "HSE06-D3(BJ)": -0.61, "rev-vdW-DF2": -0.77, "RPBE": -0.86, "ωB97M-V": -0.8}, "agreement": "The 4 methods with dispersion agree on the sign, and span 0.19 eV, or 24% of r²SCAN+rVV10's value. RPBE, without dispersion, has the same sign as r²SCAN+rVV10."}, {"quantity": "energy of the whole removal from the bulk crystal", "definition": "[one Al atom's share of the bulk crystal] + 3 CH₃COOH → Al(CH₃COO)₃ + 3 HF", "eV": {"r²SCAN+rVV10": 2.99, "HSE06-D3(BJ)": 2.73, "rev-vdW-DF2": 2.6, "RPBE": 1.98, "ωB97M-V": 2.83}, "agreement": "The 4 methods with dispersion agree on the sign, and span 0.39 eV, or 13% of r²SCAN+rVV10's value. RPBE, without dispersion, has the same sign as r²SCAN+rVV10."}], "notes": ["In the search for the surface with 2 CH₃COO on its Al atom and 2 F fewer, the learned potential met a form 0.81 eV below its own lowest, in which a ligand was no longer bonded to the reacting atom, and which DFT didn't calculate. That form was passed over, so the state may be metastable.", "In the search for the surface with 3 CH₃COO on its Al atom and 3 F fewer, the learned potential met a form 1.34 eV below its own lowest, in which a ligand was no longer bonded to the reacting atom, and which DFT didn't calculate. That form was passed over, so the state may be metastable.", "The energies of leaving and removal are to the vacancy at the atom's own site. Adding the energy of healing gives them once its neighbours have moved."], "states": {"about": "All of these are r²SCAN+rVV10's, unless a key names another method. An atom's number is its place in the cell, and a bonded neighbour is any atom within about 1.3 times the sum of the covalent radii. A slab's gap and edges are those of the whole thin slab at its k-points, surface states and underside included, so they aren't the material's own. Where a molecule has no bound empty level, its LUMO is a state of its box. The dipole is the whole cell's, and is positive where its positive end is on top. Numbers differ from state to state. Positions are those of the reacting atom, its ligands and their bonded neighbours, or of the atoms around a vacancy, with the vacuum along +z.", "each": [{"state": "the starting surface", "formula": "Al₄₈F₁₄₄", "bonded_neighbours_Å": {"Al18": "F178 1.66, F65 1.84, F117 1.84, F105 1.85, F104 1.86, F61 1.90"}, "bonds_that_tie_it_to_the_surface_Å": {"Al18": [1.84, 1.84, 1.85, 1.86, 1.9]}, "bader_charges_e": {"Al18": 2.66}, "gap_eV": {"r²SCAN+rVV10": 6.76, "HSE06-D3(BJ)": 8.2}, "band_edges_from_the_vacuum_eV": {"r²SCAN+rVV10": {"highest_filled": -10.18, "lowest_empty": -3.42}, "HSE06-D3(BJ)": {"highest_filled": -11.37, "lowest_empty": -3.17}}, "dipole_e_Å": 0.0, "positions_Å": "Al18 10.82 0.39 14.92; F61 11.07 0.01 13.07; F65 12.62 0.09 15.10; F104 11.20 2.14 14.41; F105 9.06 0.62 14.42; F117 10.52 -1.41 15.13; F178 10.53 0.81 16.50"}, {"state": "the surface with 2 CH₃COO on its Al atom and 2 F fewer", "formula": "Al₄₈C₄H₆O₄F₁₄₂", "other_starts_relaxed_by_dft_lie_higher_by_eV": [0.17, 0.46], "bonded_neighbours_Å": {"Al18": "F104 1.79, F116 1.85, F103 1.85, F61 1.85, O198 1.83, O191 1.89"}, "bonds_that_tie_it_to_the_surface_Å": {"Al18": [1.79, 1.85, 1.85, 1.85]}, "ligands'_bonds_to_metal_atoms_Å": ["CH₃COO: O191–Al18 1.89, O191–Al47 2.03, C192–Al47 2.35, O194–Al47 1.89", "CH₃COO: O198–Al18 1.83, O201–Al17 1.84"], "rise_from_its_starting_place_Å": -0.07, "bader_charges_e": {"Al18": 2.65, "O191": -1.41, "O194": -1.29, "O198": -1.38, "O201": -1.35, "sum over the ligands": -1.66}, "gap_eV": {"r²SCAN+rVV10": 6.01, "HSE06-D3(BJ)": 7.45}, "dipole_e_Å": 1.3}, {"state": "the surface with 3 CH₃COO on its Al atom and 3 F fewer", "formula": "Al₄₈C₆H₉O₆F₁₄₁", "other_starts_relaxed_by_dft_lie_higher_by_eV": [0.1, 0.11, 0.45], "bonded_neighbours_Å": {"Al18": "F103 1.79, F104 1.83, F61 1.86, O197 1.85, O207 1.91, O190 1.93"}, "bonds_that_tie_it_to_the_surface_Å": {"Al18": [1.79, 1.83, 1.86]}, "ligands'_bonds_to_metal_atoms_Å": ["CH₃COO: O190–Al18 1.93, O190–Al47 2.02, C191–Al47 2.33, O193–Al47 1.88", "CH₃COO: O197–Al18 1.85, O200–Al16 1.86", "CH₃COO: O204–Al29 1.90, C205–Al29 2.35, O207–Al18 1.91, O207–Al29 2.10"], "rise_from_its_starting_place_Å": -0.01, "bader_charges_e": {"Al18": 2.64, "O190": -1.4, "O193": -1.29, "O197": -1.38, "O200": -1.34, "O204": -1.29, "O207": -1.4, "sum over the ligands": -2.52}, "gap_eV": {"r²SCAN+rVV10": 5.68, "HSE06-D3(BJ)": 7.21}, "band_edges_from_the_vacuum_eV": {"r²SCAN+rVV10": {"highest_filled": -8.54, "lowest_empty": -2.86}, "HSE06-D3(BJ)": {"highest_filled": -9.59, "lowest_empty": -2.38}}, "dipole_e_Å": 1.73, "positions_Å": "Al16 11.01 3.83 14.68; Al18 10.80 0.49 14.91; Al29 10.70 -3.17 14.63; Al47 14.41 0.43 14.61; F61 11.05 -0.10 13.16; F103 11.29 2.08 14.23; F104 9.04 0.68 14.44; O190 12.61 0.12 15.47; C191 13.29 -0.01 16.60; C192 12.70 -0.30 17.92; O193 14.52 0.12 16.46; H194 12.69 -1.39 18.01; H195 11.70 0.11 18.03; H196 13.37 0.10 18.68; O197 10.39 1.28 16.53; C198 10.65 2.42 17.06; C199 10.20 2.65 18.46; O200 11.22 3.36 16.46; H201 10.10 1.72 19.02; H202 10.87 3.34 18.96; H203 9.22 3.12 18.39; O204 10.81 -3.10 16.53; C205 10.34 -1.94 16.60; C206 9.64 -1.46 17.81; O207 10.35 -1.28 15.46; H208 8.62 -1.88 17.70; H209 10.09 -1.89 18.70; H210 9.56 -0.38 17.84"}, {"state": "CH₃COOH", "formula": "C₂H₄O₂", "bonded_neighbours_Å": {"H1": "O2 0.97"}, "bader_charges_e": {"H1": 0.59, "O5": -1.23}}, {"state": "HF", "formula": "HF", "bonded_neighbours_Å": {"H1": "F2 0.92"}, "bader_charges_e": {"H1": 0.72, "F2": -0.72}}, {"state": "the surface without its Al atom and 3 F", "formula": "Al₄₇F₁₄₁", "other_starts_relaxed_by_dft_lie_higher_by_eV": [0.15, 0.2, 0.44], "bonded_neighbours_Å": {"F102": "Al17 1.64", "F60": "Al3 1.68", "F101": "Al16 1.64", "F114": "Al28 1.64", "F64": "Al46 1.64", "Al28": "F114 1.64, F96 1.77, F78 1.77, F134 1.78, F180 1.89", "Al16": "F101 1.64, F174 1.75, F99 1.76, F98 1.80, F100 1.91", "Al35": "F90 1.72, F100 1.73, F103 1.73, F145 1.81, F176 1.81"}, "gap_eV": {"r²SCAN+rVV10": 6.41, "HSE06-D3(BJ)": 7.8}, "dipole_e_Å": 0.45, "positions_Å": "Al16 10.98 3.91 14.67; Al28 10.68 -3.07 14.68; Al35 7.49 3.81 14.68; F60 11.13 -0.07 12.99; F64 13.54 -0.17 16.00; F101 11.34 2.49 15.40; F102 8.86 0.47 15.27; F114 10.93 -2.30 16.10"}, {"state": "Al(CH₃COO)₃", "formula": "AlC₆H₉O₆", "bonded_neighbours_Å": {"Al1": "O2 1.91, O12 1.91, O16 1.91, O19 1.92, O9 1.92, O5 1.92, C10 2.25, C3 2.25, C17 2.26"}, "bader_charges_e": {"Al1": 2.58, "O2": -1.33, "O5": -1.33, "O9": -1.33, "O12": -1.33, "O16": -1.33, "O19": -1.33}, "homo_lumo_gap_eV": {"r²SCAN+rVV10": 6.48, "HSE06-D3(BJ)": 7.86}, "positions_Å": "Al1 8.79 10.17 10.18; O2 7.61 8.72 10.59; C3 8.61 8.11 11.08; C4 8.47 6.77 11.70; O5 9.72 8.72 11.03; H6 7.99 6.88 12.67; H7 7.82 6.14 11.08; H8 9.44 6.31 11.84; O9 7.48 11.52 9.82; C10 7.61 11.89 11.03; C11 6.85 13.04 11.60; O12 8.45 11.23 11.73; H13 6.44 12.76 12.56; H14 6.07 13.36 10.92; H15 7.55 13.86 11.77; O16 9.20 9.69 8.37; C17 10.17 10.51 8.42; C18 11.10 10.70 7.28; O19 10.32 11.13 9.53; H20 11.92 9.98 7.39; H21 10.60 10.50 6.34; H22 11.53 11.70 7.30"}, {"state": "AlF₃", "formula": "AlF₃", "bonded_neighbours_Å": {"Al1": "F4 1.63, F3 1.63, F2 1.63"}, "bader_charges_e": {"Al1": 2.6, "F4": -0.87}}, {"state": "the surface without its Al atom and 3 F, with its other metal atoms free to change sites", "formula": "Al₄₇F₁₄₁", "other_starts_relaxed_by_dft_lie_higher_by_eV": [0.31, 0.48, 0.61, 0.78, 0.84], "bonded_neighbours_Å": {"F64": "Al46 1.63", "Al46": "F64 1.63, F144 1.77, F167 1.80, F103 1.81, F60 1.89", "F103": "Al16 1.78, Al46 1.81", "F60": "Al3 1.78, Al46 1.89", "F115": "Al28 1.64", "Al47": "F173 1.66, F157 1.76, F78 1.77, F164 1.79, F169 1.84", "Al17": "F149 1.77, F105 1.78, F104 1.82, F143 1.90, F136 1.93, F150 1.97", "Al34": "F177 1.63, F175 1.81, F162 1.82, F180 1.83, F149 1.84"}, "gap_eV": {"r²SCAN+rVV10": 6.68, "HSE06-D3(BJ)": 8.1}, "dipole_e_Å": 0.27}]}, "run_times": ["r²SCAN+rVV10 relaxation in our DFT code, with the learned potential PET-MAD choosing the steps, 18 runs (188 to 210 atoms): 61 to 673 s each on 16 vCPUs (AMD EPYC, AMD EPYC 9755, Intel Xeon).", "r²SCAN+rVV10 single point in our DFT code, with a search for lower electronic states, 18 runs (188 to 210 atoms): 74 to 395 s each on 16 vCPUs (AMD EPYC, AMD EPYC 9755, Intel Xeon).", "search for low forms with the learned potential PET-MAD and D3(BJ), 9 runs (188 to 210 atoms): 3,037 to 7,701 s each on 16 vCPUs (AMD EPYC).", "search for low forms with the learned potential PET-MAD and D3(BJ) (192 atoms): 3,108 s on 32 vCPUs (Intel Xeon).", "rev-vdW-DF2 single point in our DFT code, with a search for lower electronic states, 5 runs (188 to 210 atoms): 55 to 235 s each on 16 vCPUs (AMD EPYC, AMD EPYC 9755, Intel Xeon).", "RPBE single point in our DFT code, with a search for lower electronic states, 5 runs (188 to 210 atoms): 40 to 156 s each on 16 vCPUs (AMD EPYC, AMD EPYC 9755, Intel Xeon 6975P-C).", "HSE06-D3(BJ) single point in our DFT code, with a search for lower electronic states (192 atoms): 16 s on one H200.", "ωB97M-V single point in our DFT code, with a search for lower electronic states (192 atoms): 45 s on one H200.", "HSE06-D3(BJ) single point in our DFT code, with a search for lower electronic states, 4 runs (188 to 210 atoms): 20 to 25 s each on one H100.", "ωB97M-V single point in our DFT code, with a search for lower electronic states, 4 runs (188 to 210 atoms): 45 to 56 s each on one H100.", "search for a molecule's low forms with the learned potential OrbMol-v2, 4 runs (2 to 22 atoms): 14 to 65 s each on 8 vCPUs (AMD EPYC, Intel Xeon).", "r²SCAN+rVV10 relaxation of a molecule in our DFT code, with the learned potential OrbMol-v2 choosing the steps, 4 runs (2 to 22 atoms): 12 to 75 s each on 16 vCPUs (AMD EPYC, Intel Xeon).", "r²SCAN+rVV10 single point of a molecule in our DFT code, with a search for lower electronic states, 3 runs (2 to 8 atoms): 29 to 40 s each on 8 vCPUs (AMD EPYC).", "rev-vdW-DF2 single point of a molecule in our DFT code, with a search for lower electronic states, 3 runs (2 to 8 atoms): 18 to 25 s each on 8 vCPUs (AMD EPYC).", "RPBE single point of a molecule in our DFT code, with a search for lower electronic states, 3 runs (2 to 8 atoms): 9 to 12 s each on 8 vCPUs (AMD EPYC).", "HSE06-D3(BJ) single point of a molecule in our DFT code, with a search for lower electronic states, 3 runs (2 to 8 atoms): 19 to 28 s each on 8 vCPUs (AMD EPYC).", "ωB97M-V single point of a molecule in our DFT code, with a search for lower electronic states, 3 runs (2 to 8 atoms): 63 to 117 s each on 8 vCPUs (AMD EPYC).", "r²SCAN+rVV10 single point of a molecule in our DFT code, with a search for lower electronic states (22 atoms): 110 s on 16 vCPUs (Intel Xeon).", "rev-vdW-DF2 single point of a molecule in our DFT code, with a search for lower electronic states (22 atoms): 52 s on 16 vCPUs (Intel Xeon).", "RPBE single point of a molecule in our DFT code, with a search for lower electronic states (22 atoms): 26 s on 16 vCPUs (Intel Xeon).", "HSE06-D3(BJ) single point of a molecule in our DFT code, with a search for lower electronic states (22 atoms): 84 s on 16 vCPUs (Intel Xeon).", "ωB97M-V single point of a molecule in our DFT code, with a search for lower electronic states (22 atoms): 206 s on 16 vCPUs (Intel Xeon).", "r²SCAN+rVV10 single point of the bulk crystal in our DFT code, with a search for lower electronic states (8 atoms): 4 s on 16 vCPUs (AMD EPYC).", "rev-vdW-DF2 single point of the bulk crystal in our DFT code, with a search for lower electronic states (8 atoms): 4 s on 16 vCPUs (AMD EPYC).", "RPBE single point of the bulk crystal in our DFT code, with a search for lower electronic states (8 atoms): 3 s on 16 vCPUs (AMD EPYC).", "HSE06-D3(BJ) single point of the bulk crystal in our DFT code, with a search for lower electronic states (8 atoms): 42 s on 16 vCPUs (AMD EPYC).", "ωB97M-V single point of the bulk crystal in our DFT code, with a search for lower electronic states (8 atoms): 23 s on one H200."]}